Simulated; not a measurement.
{"formula": "RhSbP", "space_group": "P2_1/c", "property": "orbital make-up of the electronic states", "method": {"name": "r²SCAN, with Löwdin's projections of the states", "program": "our DFT code", "known_error": "In our tests on 61 crystals, our DFT code and VASP agreed within 0.05 eV on a centre and 1 point on a share nine times in ten, but another choice of orbitals often changes a share by 10 to 60% of itself, and typically moves a centre by 0.1 eV, or by 0.3 for an early metal's d and 0.7 for a metal's p."}, "notes": ["Our DFT code projects the states on free atoms' orbitals, made orthogonal by Löwdin's method, and our own script averages over energy, so counts and shares are approximate.", "A shell's centre is the mean energy of the middle 80% of its filled states, over all its element's atoms, and its marks are the means around their 10% and 90% points. Its count includes its share of the bonds, so a formally empty shell has one too.", "Energies are from the valence-band top, and states are counted down to −12 eV, or −17 for Sb 5s, Sb 5p and P 3p. A shell may have gaps between its marks, so its centre is a mean and needn't be a level. Weight in a distant band can pull a mark far out, and the centre too.", "The shares of the highest filled and the lowest empty state are means over any states that are degenerate with them. Those within 0.3 eV can differ, since a flatter band nearby can outweigh that state.", "The rest of the states lies in shells that aren't named, such as most elements' outer s, or in no orbital, as between the atoms. Most metals' empty p shells aren't projected on, so their neighbours' counts and shares take in part of that weight.", "These states are calculated without spin–orbit coupling, which would split Sb 5p."], "caution": "The crystal's structure or ground state is in some doubt; see the notes after the results.", "structure": {"cell": {"a": 6.239, "b": 6.199, "c": 6.256, "beta": 113.52}, "sites": [["Rh", "4e", 0.2058, 0.0158, 0.2032], ["Sb", "4e", 0.3421, 0.6237, 0.1402], ["P", "4e", 0.1488, 0.1364, 0.8273]], "relaxed_in": "r²SCAN", "starting_structure": "a calculated one from the Alexandria database"}, "values": {"filled_shells": {"Rh 4d": {"electrons_per_atom": 8.3, "centre_eV": -3.35, "lower_mark_eV": -5.9, "upper_mark_eV": -1.6}, "Sb 5s": {"electrons_per_atom": 1.6, "centre_eV": -9.34, "lower_mark_eV": -12.1, "upper_mark_eV": -4.4}, "Sb 5p": {"electrons_per_atom": 3.1, "centre_eV": -3.35, "lower_mark_eV": -7.7, "upper_mark_eV": -0.8}, "P 3p": {"electrons_per_atom": 3.5, "centre_eV": -3.84, "lower_mark_eV": -6.9, "upper_mark_eV": -1.0}}, "shares_within_0.3_eV_of_the_valence_band_top_percent": {"Sb 5p": 39, "P 3p": 37, "Rh 4d": 13, "Sb 5s": 2, "the rest": 8}, "shares_within_0.3_eV_of_the_conduction_band_bottom_percent": {"Rh 4d": 47, "P 3p": 26, "Sb 5p": 14, "Sb 5s": 6, "the rest": 7}, "shares_of_the_highest_filled_state_percent": {"Sb 5p": 42, "P 3p": 38, "Rh 4d": 10, "Sb 5s": 1, "the rest": 8}, "shares_of_the_lowest_empty_state_percent": {"Rh 4d": 56, "P 3p": 19, "Sb 5p": 14, "Sb 5s": 2, "the rest": 9}}, "ground_state": {"method": "r²SCAN", "program": "our DFT code", "energy_above_hull_meV_per_atom": 0, "magnetic_order": "none"}, "notes_on_the_results": {"notes": ["The remaining notes are on the crystal's structure and ground state.", "Without spin–orbit coupling, a narrow gap in r²SCAN of a compound of Sb, Te, Hg or Tl can be too wide as well as too narrow."]}, "run_times": {"this_property": ["Our DFT code, r²SCAN single point with density of states (12 atoms, 5×5×5 k-mesh, 900-point k-mesh for the density of states): 26 s on 16 vCPUs (AMD EPYC)."]}}